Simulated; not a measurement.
{"formula": "La2ReO5", "space_group": "I4/m", "property": "relaxed structure and formation energy", "method": {"name": "r²SCAN", "program": "dft", "known_error": "On oxides and halides in our tests, it missed measured formation enthalpies by 0.07 eV per atom and volumes by 1% on average. Its competing phases and elements may have used any of our builds. Put on one zero, their energies agreed within 0.13 meV per atom in nine of ten, but about one magnetic run in fifty ended in another state."}, "notes": ["A learned potential took the relaxation's first steps, and DFT finished it. No distortion of lower symmetry was looked for, except any that an order of spins or orbitals brings, so the crystal may be unstable against one.", "The values with spin–orbit coupling rest on a further run, with no atom moved. All the others leave it out.", "The hull is built from a list of measured and predicted phases of these elements, in the same method. Most of those were relaxed by a learned potential and then loosely by DFT, which in a few left the potential's cell as it was.", "In our tests the cohesive energies of 22 transition metals missed by 0.4 eV per atom on average, and a compound carries its elements' errors in proportion.", "A label such as O1 counts that element's sites, in the structure's order.", "The formation energy is relative to double hcp La, hcp Re and O₂ molecules.", "The gap in r²SCAN is typically 20 to 30% too narrow, by our tests.", "With spin–orbit coupling a gap in r²SCAN is usually too narrow, so it needn't be nearer the real one than the gap without."], "values": {"formation_energy_eV_per_atom": -3.068, "energy_above_hull_meV_per_atom": 0, "cohesive_energy_eV_per_atom": 6.77, "band_gap_eV": 1.3, "gap_is_direct": false, "least_direct_gap_eV": 1.32, "density_g_per_cm3": 7.49, "volume_Å3_per_atom": 15.08, "magnetic_order": "none", "formation_energy_with_spin_orbit_eV_per_atom": -3.059, "band_gap_with_spin_orbit_eV": 1.16, "least_direct_gap_with_spin_orbit_eV": 1.16, "dimensions_of_bonding": 3, "is_polar": false, "nearest_neighbours_Å": {"Re–O": 1.92, "La–O": 2.41}, "neighbours": {"La": "8 O at 2.41 to 2.59 Å [LaO₈ cube]", "Re": "4 O at 1.92 Å and 1 Re at 2.24 Å [ReO₄, all to one side, with angles of 87 and 154°]", "O1": "4 La at 2.41 Å", "O2": "1 Re at 1.92 Å and 3 La (1 at 2.54, 1 at 2.58 and 1 at 2.59 Å)"}, "shortest_distances_of_other_pairs_Å": {"La–Re": 3.55, "La–La": 3.77}, "lowest_mixture_of_other_formulas": [{"formula": "La4Re2O11", "space_group": "P4_2/n", "share_of_atoms": 0.85, "formation_energy_eV_per_atom": -3.011, "structure_is_by_analogy": true}, {"formula": "La2O3", "space_group": "P-3m1", "share_of_atoms": 0.125, "formation_energy_eV_per_atom": -3.683, "structure_is_from": "the Materials Project"}, {"formula": "Re", "share_of_atoms": 0.025}], "energy_above_that_mixture_meV_per_atom": -48}, "structure": {"cell": {"a": 8.943, "c": 6.032}, "sites": [["La", "8h", 0.106, 0.3181, 0], ["Re", "4e", 0, 0, 0.314], ["O", "4d", 0, 0.5, 0.25], ["O", "16i", 0.0947, 0.8134, 0.242]], "relaxed_in": "r²SCAN", "before_relaxation": {"source": "a calculated one from the Materials Project", "space_group": "I4/m", "cell": {"a": 8.945, "c": 6.032}, "sites": [["La", "8h", 0.1055, 0.3183, 0], ["Re", "4e", 0, 0, 0.3131], ["O", "4d", 0, 0.5, 0.25], ["O", "16i", 0.0952, 0.8123, 0.2412]]}}, "notes_on_the_results": {"notes": ["Through its 8 O, La shares edges with 9 La and 2 Re, and corners with 2 Re. Through its 4 O, Re shares edges with 4 La, and corners with 4 La.", "Another structure of this formula, one built by analogy with a form of Sm₂ReO₅, in space group P4/n, lies 8 meV per atom above the crystal.", "The relaxed crystal is itself among the listed phases, one from the Materials Project, and the Materials Project or the COD lists a sample in its space group.", "No moments survive from a start with parallel spins.", "The band gap is indirect, from a point near k = (0.5, 0.5, 0.42) to the zone-boundary point k = (0.5, 0.5, 0.5). At their nearest, the two edges' k-points lie 0.08 Å⁻¹ apart. The least direct gap lies at a point near k = (0.49, 0.49, 0.46). Here k is in the reciprocal axes of the conventional cell."]}, "run_times": {"relaxation_and_ground_state": ["r²SCAN single point, 3 runs (16 atoms): from 9 s (32 k-points) to 17 s (192 k-points) on 4 vCPUs (AMD EPYC), summing to 40 s.", "r²SCAN relaxation (16 atoms, 45 k-points, 7 steps): 15 s on 4 vCPUs (AMD EPYC).", "r²SCAN single point with band energies, 3 runs (16 atoms, 45 k-points): from 14 s (bands at 44 k-points) to 16 s (bands at 30 k-points) on 4 vCPUs (AMD EPYC), summing to 44 s.", "r²SCAN+SOC single point with band energies, 2 runs (16 atoms, 32 k-points): 13 s (bands at 10 k-points) and 13 s (with a search for the band edges over many further k-points) on 16 vCPUs (AMD EPYC).", "Together these used 14 vCPU-minutes."]}}